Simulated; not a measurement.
{"formula": "Ba2Cu2TeSF2", "space_group": "P4mm", "property": "Seebeck coefficient against doping and temperature", "of": {"carriers": "holes"}, "method": {"name": "Boltzmann equation at a constant relaxation time, on HSE06's bands with spin–orbit coupling, as our own script fitted them to its levels and r²SCAN's", "program": "The DFT code and BoltzTraP2 26.3.1", "known_error": "In our only tests with gaps over 1 eV in r²SCAN, on three oxides and TiCoSb, whose gaps reach 2.2 eV, it fell short of all 14 measured coefficients, typically by a third. Our checks add no k-points between the lines that a note describes, so a value can occasionally be off by several times what they show, above all where many bands cross near an edge, as in a supercell."}, "notes": ["Each mass is that of one parabolic band with as many holes and the same conductivity or Seebeck coefficient.", "While one sign of carrier conducts, the coefficient depends on how the relaxation time changes with energy, and not on its length. The second set of values has scattering in proportion to the density of states, which in doped crystals missed measurements by more, nearly always falling short, and sometimes had the wrong sign.", "Doping only moves the Fermi level in the static crystal's bands, which is crude at 10²¹ per cm³. Phonon drag and polarons are left out, and whether the crystal can be so doped or so heated isn't calculated.", "The remaining notes are on the crystal's structure and ground state.", "r²SCAN puts Cu's and Ag's filled d levels too high, so such a compound's gap is typically 0.6 to 1.1 eV too narrow, and can close."], "caution": "Some of these results are doubtful; see the notes after them.", "structure": {"cell": {"a": 4.242, "c": 9.36}, "sites": [["Ba", "1a", 0, 0, 0], ["Ba", "1b", 0.5, 0.5, 0.3331], ["Cu", "2c", 0.5, 0, 0.7016], ["Te", "1a", 0, 0, 0.5314], ["S", "1b", 0.5, 0.5, 0.8347], ["F", "2c", 0.5, 0, 0.1684]], "relaxed_in": "r²SCAN", "starting_structure": "a calculated one from the Open Quantum Materials Database"}, "values": {"net_doping_per_cm3": [1e+18, 1e+19, 1e+20, 1e+21], "seebeck_coefficient_microvolt_per_K": {"300 K": [506, 308, 122, 47], "600 K": [590, 393, 203, 86], "900 K": [654, 456, 265, 118]}, "seebeck_coefficient_with_scattering_by_density_of_states_microvolt_per_K": {"300 K": [480, 283, 95, 11], "600 K": [547, 349, 155, 33], "900 K": [594, 396, 202, 58]}, "seebeck_coefficient_by_axis_microvolt_per_K": {"a": {"300 K": [506, 308, 122, 47], "600 K": [590, 393, 203, 86], "900 K": [654, 456, 265, 118]}, "c": {"300 K": [null, null, null, null], "600 K": [null, null, null, null], "900 K": [null, null, null, null]}}, "conductivity_over_relaxation_time_1e18_per_ohm_m_s": {"300 K": [0.039, 0.39, 3.5, 25], "600 K": [0.033, 0.33, 3.1, 25], "900 K": [0.029, 0.29, 2.8, 24]}, "conductivity_over_relaxation_time_by_axis_1e18_per_ohm_m_s": {"a": {"300 K": [0.059, 0.58, 5.3, 37], "600 K": [0.05, 0.49, 4.7, 37], "900 K": [0.044, 0.44, 4.2, 36]}, "c": {"300 K": [null, null, null, null], "600 K": [null, null, null, null], "900 K": [null, null, null, null]}}, "fermi_level_below_the_valence_band_top_eV": {"300 K": [-0.1, -0.03, 0.05, 0.27], "600 K": [-0.24, -0.12, 0.02, 0.26], "900 K": [-0.41, -0.23, -0.04, 0.24]}, "conductivity_mass_in_electron_masses": {"300 K": [0.72, 0.72, 0.8, 1.1], "600 K": [0.85, 0.85, 0.9, 1.1], "900 K": [0.96, 0.96, 0.99, 1.2]}, "seebeck_mass_in_electron_masses": {"300 K": [1.1, 1.1, 0.99, 1.6], "600 K": [1.1, 1.1, 1.1, 1.5], "900 K": [1.2, 1.2, 1.2, 1.5]}, "highest_power_factor_over_relaxation_time_1e10_W_per_m_K2_s": {"300 K": 5.7, "600 K": 18, "900 K": 33}, "doping_at_that_power_factor_per_cm3": {"300 K": 6e+19, "600 K": 1e+21, "900 K": 1e+21}, "seebeck_coefficient_at_that_power_factor_microvolt_per_K": {"300 K": 165, "600 K": 86, "900 K": 118}, "with_a_coefficient_of_at_least_100_microvolt_per_K": {"highest_power_factor_over_relaxation_time_1e10_W_per_m_K2_s": {"600 K": 16}, "doping_at_that_power_factor_per_cm3": {"600 K": 6e+20}, "seebeck_coefficient_at_that_power_factor_microvolt_per_K": {"600 K": 100}}, "gap_of_these_bands_eV": 2.16}, "ground_state": {"method": "r²SCAN", "program": "dft", "energy_above_hull_meV_per_atom": 20, "magnetic_order": "none"}, "notes_on_the_results": {"notes": ["The bands are r²SCAN's, corrected by a fit to HSE06's own levels at 41 k-points. Near the edges the fit misses a point that is left out of it by about 4 meV, on average.", "The bands have a gap of 2.16 eV, against a gap of 1.45 eV in r²SCAN with spin–orbit coupling.", "Within 0.3 eV of their top, the valence bands have maxima at Γ (one valley) and at Γ (one valley, 0.26 eV lower).", "The sums count the calculated bands' states within 1.2 eV of the band edges, with BoltzTraP2's limit on the Fermi function's argument (fd._FD_XMAX) set to 60. For the second set, our script finds the mean squared velocity at each energy in bins of 0.005 meV, on up to eight randomly shifted k-meshes.", "BoltzTraP2 interpolated the bands from 485 k-points that symmetry leaves distinct, and misses further points near the edges by about 1 meV. The crystal's lattice planes lie up to 9.4 Å apart, so each k-point near a band edge was put on a line of 16 across the zone, at right angles to those planes. As a check, the sums were repeated with lines of half as many, and with a Fourier series that is smoother from one line to the next, each time with other random shifts. That changes the given tables of Seebeck coefficients and conductivities by 4% or less, with a coefficient's size taken as at least 86 μV/K and at most 500. The values along an axis are null wherever it conducts under 2% as well as the best, since the fit's errors of a few meV can exceed the bands' own dispersion along it.", "The values without an axis are for grains of all orientations side by side. It can conduct under 5% as well along c as it does at best, so the coefficient there is of little use.", "The highest power factor is sought among the dopings of 10¹⁷ to 10²¹ per cm³ that give the coefficient the carriers' own sign, and leave the Fermi level within 0.5 eV of the gap. At 600 and 900 K it is still rising at one of those limits. At 600 K its coefficient is under 100 μV/K in size, so the carriers' own conduction of heat would leave a poor thermoelectric."]}, "run_times": {"this_property": ["r²SCAN+SOC single point with band energies, 4 runs (8 atoms, 64 k-points): from 10 s (bands at 51 k-points) to 41 s (bands at 75 k-points) on 16 vCPUs, summing to 87 s.", "r²SCAN+SOC single point with band energies, 2 runs (8 atoms, 64 k-points): 18 s (bands at 5 k-points) and 36 s (bands at 10 k-points) on 4 vCPUs (Intel Xeon).", "Gaussian-process model of a hybrid's correction to the bands, 3 runs: 1 s each on 4 vCPUs (AMD EPYC), summing to 3 s.", "HSE06+SOC single point with band energies, 2 runs (8 atoms, 32 k-points, light settings): 55 s (bands at 13 k-points) and 2.3 min (bands at 18 k-points) on 16 vCPUs.", "r²SCAN+SOC single point with band energies, 3 runs (8 atoms, 64 k-points): from 48 s to 53 s (both of those: bands at 108 k-points) on 16 vCPUs (Intel Xeon), summing to 2.5 min.", "BoltzTraP2, band interpolation and Boltzmann transport, 3 runs (8 atoms, 14 bands): from 15 s (267 irreducible k-points) to 16 s (485 irreducible k-points) on 4 vCPUs (AMD EPYC), summing to 47 s.", "BoltzTraP2, band interpolation and search for valleys (8 atoms, 14 bands, 168 irreducible k-points): 3 s on 4 vCPUs (AMD EPYC).", "Together these used 2.0 vCPU-hours."]}}